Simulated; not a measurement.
{"formula": "AgAuGa2Te4", "space_group": "I-4", "property": "piezoelectric response", "method": {"name": "r²SCAN+rVV10, from the Berry phases and stresses of strained cells, the Born charges and the vibrations at Γ, at 0 K, with the response to a field in r²SCAN", "program": "dft", "known_error": "In our tests of r²SCAN on three crystals like wurtzite, d₃₃ was 2 to 20% from the measured one, and a soft crystal's coefficients, or those whose electrons' and atoms' parts largely cancel, can be much further off."}, "notes": ["The coefficients are the independent ones of one domain, in Voigt's notation, with x along a and y in the plane of a and b. e is for a held strain, and d for a free crystal. Both change sign in the inverted crystal.", "The values leave out spin–orbit coupling.", "The remaining notes are on the crystal's structure and ground state.", "The ground state's two gaps alone don't show whether spin–orbit coupling has inverted the bands.", "r²SCAN+rVV10 puts Cu's and Ag's filled d levels too high, so such a compound's gap is typically 0.6 to 1.1 eV too narrow, and can close.", "With spin–orbit coupling a gap in r²SCAN+rVV10 is usually too narrow, unless the bands are inverted, so it needn't be nearer the real one than the gap without."], "caution": "Some of these results are doubtful; see the notes after them.", "structure": {"cell": {"a": 6.271, "c": 12.132}, "sites": [["Ag", "2a", 0, 0, 0], ["Au", "2c", 0, 0.5, 0.25], ["Ga", "2b", 0, 0, 0.5], ["Ga", "2d", 0, 0.5, 0.75], ["Te", "8g", 0.2358, 0.2479, 0.6259]], "relaxed_in": "r²SCAN+rVV10", "starting_structure": "a calculated one from the Open Quantum Materials Database"}, "values": {"largest_longitudinal_e_C_per_m2": null, "largest_longitudinal_d_pC_per_N": null, "largest_shear_d_pC_per_N": null, "size_of_hydrostatic_d_pC_per_N": null, "largest_longitudinal_g_mV_m_per_N": null, "largest_thickness_coupling_k2_percent": null, "largest_shear_thickness_coupling_k2_percent": null, "largest_clamped_film_e31f_C_per_m2": null, "largest_harvesting_figure_GPa": null, "e_C_per_m2": null, "d_pC_per_N": null}, "ground_state": {"method": "r²SCAN+rVV10", "program": "dft", "energy_above_hull_meV_per_atom": 21, "magnetic_order": "none"}, "notes_on_the_results": {"notes": ["The numbers that follow are only as calculated, and are too unsure to count as results. In r²SCAN+rVV10 the least direct gap is only 0.29 eV, under our limit of 0.3 eV, below which the response to a field may not be converged.", "Piezoelectric stress coefficients, with x along a and y in the plane of a and b: e₁₄ = 0.13, e₁₅ = −0.02, e₃₁ = 0.02 and e₃₆ = −0.10 C/m². Strain coefficients, for a free crystal, as calculated but too unsure to count: d₁₄ = 5.2, d₁₅ = −0.8, d₃₁ = 0.7 and d₃₆ = −3.6 pC/N.", "Elastic constants, with the atoms free and no field: C₁₁ = 70.7, C₁₂ = 45.4, C₁₃ = 45.6, C₃₃ = 66.7, C₄₄ = 25.0, C₆₆ = 27.6 and C₁₆ = −0.5 GPa.", "The longitudinal e is largest in size along (x, y, z) = (0.54, 0.61, 0.58), at +0.06 C/m². Of that, −0.79 comes from the electrons with the atoms held, and +0.85 from the atoms' shifts.", "A plate's most nearly longitudinal thickness vibration has a coupling k² of under 0.1%, however the plate is cut. A shear thickness vibration's k² is up to 0.5%, with the normal along (x, y, z) = (0.65, 0.76, 0.00). Its motion is along (x, y, z) = (0.00, 0.00, 1.00), with an e of 0.13 C/m² in size and a stiffness at zero field of 25.0 GPa. The static permittivity along that normal is 15.9.", "In a film that its substrate holds in the plane, the transverse coefficient e₃₁,f, which is the charge on its faces for a stretch in the plane, is up to 0.15 C/m² in size, with the film's normal along (x, y, z) = (0.44, 0.44, 0.78). With that normal, e₃₁,f is −0.15 C/m² for a stretch along (x, y, z) = (−0.48, −0.62, 0.63), against +0.04 for one across that. Of the −0.15, +0.29 comes from the electrons with the atoms held, and −0.44 from the atoms' shifts, to which the vibration at 202 cm⁻¹ (75% Ga and 25% Te, by kinetic energy) gives −0.27. The harvesting figure e₃₁,f²/ε is up to 0.17 GPa, with the normal along (x, y, z) = (0.42, 0.47, 0.78), where the film's relative permittivity is 15.8.", "In size, the largest longitudinal d is 1.3 pC/N, along (x, y, z) = (0.58, 0.58, 0.58). The largest voltage coefficient g of a plate with electrodes on its faces, which is d over the free crystal's permittivity, both along its normal, is 9.4 mV m/N, along (x, y, z) = (0.58, 0.58, 0.58). The largest shear coefficient of any cut is 5.3 pC/N in size, with the field along (x, y, z) = (0.65, 0.76, 0.00), and the shear in a plane that contains the field. The crystal isn't polar, so an equal pressure on all sides gives no polarisation.", "The electrons' and the atoms' parts largely cancel, so e and the figures that follow from it are rough.", "A run warned that its k-mesh is coarse for the Berry phase, since the states at two neighbouring points overlap by only 0.76. So e and the figures that follow from it may be off, by an amount that we haven't tested."]}, "run_times": {"this_property": ["r²SCAN+rVV10 finite-difference Γ-point phonons with their ground state (8 atoms, 144 k-points): 57 s on 16 vCPUs (AMD EPYC).", "r²SCAN DFPT permittivity and Born charges with their ground state (8 atoms, 144 k-points, further k-points of its own for the field's response): 2.1 min on 16 vCPUs (AMD EPYC).", "r²SCAN+rVV10 single point with Berry-phase polarisation, 5 runs (8 atoms, 8×8×8 k-mesh): 14 to 40 s each on 16 vCPUs (AMD EPYC), summing to 2.3 min.", "Together these used 85 vCPU-minutes."]}}